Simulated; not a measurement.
{"material": "amorphous As₂₉Sb₂₄Se₄₇", "family": "chalcogenide glasses", "design": {"Ge": 0, "As": 29, "Sb": 24, "Si": 0, "Ga": 0, "chalcogens": {"Se": 100}}, "nominal_atomic_percent": {"As": 29, "Sb": 24, "Se": 47.0}, "method": "One small cell of this glass, which a learned potential quenched from the melt. r²SCAN-D3 in the DFT code relaxed the atoms without spin, in a cell whose volume the potential had set, and HSE06 was run on the result. A gap lies between a cell's highest filled and lowest empty levels at Γ. The gap without tail states leaves about four orbitals per hundred atoms out of each band. The formation energy is from the elements' crystals, with no correction. The quench is many orders of magnitude faster than any real melt's, and the glass has no hydrogen or pores, so a deposited film may be denser or lighter. This composition may crystallise or unmix when it is really melted. In tests r²SCAN-D3 lowered the potential's resting cells by 20 to 75 meV/atom, so the potential's structures are approximate. No glass with Sb and without Ge was compared with measurements. In such selenides this potential has given Sb four Se at 2.72 Å, where measured Ge–Ga–Sb–Se glasses have three at 2.58 Å, so this network may be its artefact.", "check_against_measurements": "None of these values has been checked against measurements.", "atoms_in_the_cell": {"As": 23, "Sb": 19, "Se": 37}, "shows_crystalline_order": false, "formation_energy_ev_per_atom": -0.068, "r2scan_gap_ev": 1.067, "r2scan_gap_without_tail_states_ev": 1.546, "hse06_gap_ev": 1.449, "hse06_gap_without_tail_states_ev": 1.945, "relaxation": {"converged": true, "steps": 28, "energy_change_ev": -2.662, "largest_force_left_ev_per_angstrom": 0.048}, "structure_from_the_learned_potential": {"cubic_cell_side_angstrom": 13.361, "positions_angstrom": {"As": [[4.31, 10.096, 7.966], [0.737, 0.765, 9.144], [12.792, 0.188, 3.425], [10.469, 12.401, 1.05], [2.498, 10.794, 12.041], [2.228, 2.338, 1.952], [13.282, 9.583, 2.447], [2.3, 12.653, 5.674], [10.311, 7.006, 13.019], [10.96, 5.702, 9.837], [3.768, 0.921, 0.532], [9.569, 10.107, 0.579], [9.428, 7.397, 10.745], [1.007, 8.841, 12.557], [10.85, 9.399, 10.598], [1.86, 8.242, 1.465], [12.778, 2.624, 10.258], [7.455, 10.045, 1.861], [12.821, 10.511, 0.202], [4.043, 6.132, 9.282], [11.365, 2.211, 3.971], [13.185, 12.785, 5.756], [2.608, 11.856, 8.036]], "Sb": [[10.503, 0.108, 11.503], [8.16, 5.611, 0.566], [3.217, 2.845, 7.976], [9.101, 3.773, 10.336], [12.776, 5.114, 6.177], [9.259, 2.936, 6.355], [11.354, 8.373, 5.151], [3.107, 4.666, 4.614], [3.477, 4.483, 0.788], [4.961, 10.43, 5.338], [8.599, 0.964, 1.585], [7.244, 0.179, 5.01], [7.256, 7.355, 5.875], [6.492, 0.758, 9.033], [6.187, 11.783, 0.201], [2.803, 7.87, 7.564], [0.263, 10.527, 7.932], [6.153, 8.051, 11.604], [7.838, 10.359, 8.111]], "Se": [[10.892, 12.045, 3.383], [11.864, 5.43, 12.051], [11.472, 8.023, 2.563], [7.427, 2.718, 4.501], [4.624, 2.261, 10.063], [12.866, 12.162, 9.864], [0.956, 8.424, 9.32], [8.155, 9.786, 5.519], [0.41, 7.353, 5.348], [10.417, 9.634, 8.262], [9.095, 0.3, 6.796], [7.673, 4.036, 8.176], [12.421, 1.637, 12.385], [3.702, 7.191, 11.426], [8.912, 10.593, 11.636], [13.004, 3.949, 3.839], [4.868, 7.893, 4.928], [6.919, 5.464, 11.648], [6.787, 7.954, 8.408], [1.073, 6.048, 1.412], [6.685, 7.829, 0.938], [2.038, 4.794, 9.287], [4.292, 9.992, 0.034], [10.675, 1.836, 9.257], [13.233, 1.486, 6.958], [4.966, 12.992, 2.193], [5.838, 11.884, 10.056], [4.843, 5.295, 2.806], [10.361, 6.046, 5.781], [10.493, 2.721, 1.789], [8.287, 1.291, 12.366], [2.433, 10.531, 4.607], [1.27, 12.104, 0.29], [5.286, 0.451, 6.721], [5.405, 2.636, 0.173], [4.783, 4.498, 6.606], [3.356, 2.13, 4.033]]}}, "structure_relaxed_by_dft": {"cubic_cell_side_angstrom": 13.361, "positions_angstrom": {"As": [[4.239, 10.226, 7.649], [0.602, 0.712, 9.279], [12.997, 0.693, 3.484], [10.098, 12.299, 1.636], [2.421, 10.414, 12.037], [2.854, 2.359, 1.418], [12.967, 8.828, 2.229], [2.258, 12.988, 5.804], [10.495, 7.256, 12.493], [11.104, 5.353, 9.77], [4.907, 1.615, 0.211], [9.688, 9.952, 0.84], [9.556, 7.25, 10.226], [1.022, 8.376, 12.417], [10.863, 9.328, 10.171], [1.787, 7.929, 1.396], [12.547, 2.306, 10.591], [7.592, 9.897, 1.99], [12.753, 10.035, 0.049], [3.959, 6.174, 9.144], [11.137, 2.252, 4.057], [13.157, 13.267, 5.867], [2.464, 11.844, 8.033]], "Sb": [[10.818, 12.84, 12.421], [8.52, 5.917, 0.364], [3.222, 2.794, 8.171], [9.133, 3.702, 10.554], [12.497, 5.201, 6.409], [9.489, 2.824, 6.75], [11.116, 8.045, 4.624], [3.02, 4.384, 4.66], [3.7, 4.892, 0.916], [4.602, 10.88, 5.035], [8.186, 1.353, 1.965], [7.04, 0.55, 5.363], [7.143, 8.042, 4.878], [6.422, 0.959, 9.66], [6.357, 11.724, 12.905], [2.865, 7.933, 7.39], [0.199, 10.495, 7.611], [5.993, 8.222, 11.673], [7.51, 10.041, 8.046]], "Se": [[11.927, 11.875, 3.135], [11.855, 5.267, 12.068], [11.409, 6.971, 2.23], [7.63, 3.031, 4.915], [4.686, 2.808, 10.289], [12.55, 12.159, 9.422], [0.995, 8.532, 9.106], [7.894, 10.463, 5.441], [0.145, 7.389, 5.402], [10.175, 9.951, 7.963], [9.15, 0.21, 6.805], [7.688, 3.736, 8.402], [12.581, 1.375, 12.793], [3.586, 7.25, 11.268], [8.982, 10.118, 11.634], [12.829, 3.937, 4.103], [4.723, 8.516, 4.068], [6.863, 5.663, 11.774], [6.732, 7.63, 7.478], [1.27, 5.612, 1.471], [6.796, 7.867, 0.998], [1.926, 4.864, 9.162], [4.372, 9.836, 0.018], [10.441, 1.539, 9.766], [13.246, 1.893, 7.212], [5.293, 13.045, 1.559], [5.002, 12.411, 10.805], [4.835, 5.389, 3.169], [10.072, 6.094, 6.08], [10.305, 2.886, 1.902], [8.447, 0.678, 12.731], [2.092, 11.079, 4.366], [1.252, 11.484, 0.536], [5.324, 0.386, 7.346], [6.596, 3.178, 0.999], [4.708, 4.296, 6.617], [3.481, 1.984, 3.683]]}}, "run_times": ["a learned potential's quench at 0.5 K/ps in LAMMPS, 4 melts to a run, 4 runs (400 atoms): 4,944 to 6,389 s each on 4 vCPUs (AMD EPYC).", "a learned potential's quench of 6 small cells in LAMMPS (79 atoms): 251 s on 4 vCPUs (Intel Xeon).", "r²SCAN-D3 relaxation, 6 runs (79 to 80 atoms): 182 to 438 s each on 16 vCPUs (AMD EPYC).", "r²SCAN-D3 single point, 6 runs (79 to 80 atoms): 9 to 16 s each on 16 vCPUs (AMD EPYC).", "HSE06 single point, 6 runs (79 to 80 atoms): 28 to 82 s each on 16 vCPUs (AMD EPYC, Intel Xeon)."]}